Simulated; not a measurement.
{"stack_from_the_bottom_up": "Ru(0001) | Lu-terminated Al2Lu(111)", "subject": "The electrical resistance and the adhesion of a clean, sharp join of two conductors, as at the floor of a via in a chip's wiring.", "series": ["Sharp joins with Ru(0001) (what changes is the other conductor, and with it the match of the lattices)", "Sharp joins with Lu-terminated Al2Lu(111) (what changes is the other conductor, and with it the match of the lattices)"], "method": {"structure": "Plane-wave PAW r²SCAN in our DFT code, at 0 K, with a smooth cutoff centred on 450 eV and no spin–orbit coupling. The slab has 34 atoms and 26 Å², with vacuum beyond it and a dipole correction. Its crystals share one plane lattice, at which each bulk was relaxed along the normal. Each lead's outer planes keep that bulk's spacing, and the upper ones move as one block. The rest was relaxed with 28 k-points in the plane and 0.2 eV of Gaussian smearing, without spin.", "search": "The learned potentials PET-MAD-XS and PET-MAD proposed forms, in 495 relaxations and short anneals. Those varied each crystal's translation and twin, and the number of each lead's atoms at its face (by whole formula units), which come from or go to its bulk. 2 of 2 independent searches ended within 0.01 J/m² of PET-MAD's lowest. r²SCAN relaxed 4 forms, and the lowest that kept both leads' crystals whole is given, whose start PET-MAD had put 0.01 J/m² over its own. The faces, their terminations and orientation, and the repeat were chosen, and not searched. The interfaces were kept sharp, so mixing and reaction weren't tried.", "resistance": "Landauer transmission at zero bias between two semi-infinite perfect crystals, from plane-wave PAW DFT in our DFT code, in r²SCAN, PBEsol and LAK (the meta-GGA of Lebeda, Aschebrock and Kümmel), all on one structure. The junction's potential comes from a slab of 71 atoms, with about 15 Å or more of each crystal, k-points that span 38 Å or more, a Gaussian smearing of 0.1 eV and no search for lower electronic states. Each crystal's potential comes from a bulk run of its own. The plane waves fade out smoothly around 450 eV in r²SCAN, 360 eV in PBEsol and 570 eV in LAK. The conductance per area, G, is averaged over the electrons' energies at 300 K, with the atoms at rest, and is summed over 202 inequivalent k-points in r²SCAN, on a fixed mesh of 20×20. With G₁ and G₂ the perfect crystals' ballistic conductances, the specific resistance is 1/G − (1/G₁ + 1/G₂)/2, a formula that takes the arriving electrons' directions to be randomised. 1 fΩ m² is 10⁻¹⁵ Ω m².", "adhesion": "The work of adhesion parts two materials. A bare lead is left with a perfect, pure face, for which any atoms come from or go to its bulk. Each half keeps the stack's plane lattice, and was shaken and relaxed by r²SCAN, with no search for reconstructions. The energies are single points with 66 k-points and 0.15 eV of smearing, extrapolated to none, each with a search for lower electronic states, which tries other magnetic orders in r²SCAN only. PBEsol and RPBE use r²SCAN's structures, scaled evenly to their own mean volume of the two leads."}, "checks_and_errors": {"resistance": "This method missed its lab check. On sharp joins of 27 pairs of elemental metals, the main method differed from the resistances measured in cold, mostly sputtered multilayers by a factor of 1.8 on average, with 16 too high, and several off by over threefold. A magnet counted by a quarter of the sum of its two spins' resistances. Without the 4 pairs that mix most in those samples the mean factor was 1.6. Where two pairs' measurements differ by over 75%, it ordered them rightly 83% of the time. Through a layer of h-BN it was many orders of magnitude under the one measurement, whose transferred sheet may not have been in clean contact. We found no usable measurement for a conducting liner, a residue or a compound's join. As a second code, SIESTA with TBtrans repeated 88 of our smaller junctions in PBEsol, on the same structures and by the same formula. Of those, 53 had a liner or residue, and 81 were drawn at random. It gave no result on 2 more. It hadn't finished 2 more. Our DFT code's whole resistance differed from SIESTA's by a median 1.9%, and by at most 17%.", "adhesion": "Works of adhesion missed our lab check, on 12 similar pairs, nearly all with Cu. Clean cells at 0 K differed from the measurements, most of which were made hot, by 99% of their size on average (10 too high).", "our_tests_of_these_stacks": "In 12 stacks, longer leads with refined k-points moved the resistance by under 4%, but by 9% through graphene. In eight, denser k-points moved the work by under 1%. Relaxing 4 Å more of each lead moved the work by up to 3%, and the resistance by up to 4% in six joins and by 5, 9 and 21% through three crystalline films. In 12 joins drawn at random, a search of twice the effort from another seed found a form over 0.01 J/m² lower once, by 0.02 J/m². Another orientation can change both values far more. ", "limits": "A real join is often rough, mixed or contaminated. A small repeat has no widely spaced misfit dislocations, and fixes the crystals' orientation and strain."}, "layers_in_r²SCAN": {"lower Ru": {"crystal": "hcp", "surface_cells": 4, "principal_strains_in_the_plane_percent": [0.4, 0.4], "strain_along_the_normal_percent": -0.2}, "upper Al2Lu": {"crystal": "C15", "surface_cells": 1, "principal_strains_in_the_plane_percent": [-0.4, -0.4], "strain_along_the_normal_percent": 0.2, "least_angle_between_its_closest_rows_and_those_of_the_crystal_below_deg": 0}, "atoms_added_to_the_lower_and_the_upper_lead's_perfect_face": [-1, 0]}, "resistance": {"by_method": {"r²SCAN": {"specific_resistance_fOhm_m2": 2.65, "conductance_per_fOhm_m2": 0.2559, "perfect_crystal's_ballistic_conductance_per_fOhm_m2": {"lower Ru": 1.66, "upper Al2Lu": 0.524}, "percent_of_channels_reflected": {"lower Ru": 84.6, "upper Al2Lu": 51.1}, "percent_that_must_reflect_for_want_of_a_channel_at_the_same_wavevector_of_this_cell": {"lower Ru": 68.0, "upper Al2Lu": 0.0}, "change_in_the_resistance_on_every_other_k_point_percent": 4.7}, "PBEsol": {"specific_resistance_fOhm_m2": 2.56, "conductance_per_fOhm_m2": 0.2634, "perfect_crystal's_ballistic_conductance_per_fOhm_m2": {"lower Ru": 1.65, "upper Al2Lu": 0.533}, "percent_of_channels_reflected": {"lower Ru": 84.0, "upper Al2Lu": 50.6}, "percent_that_must_reflect_for_want_of_a_channel_at_the_same_wavevector_of_this_cell": {"lower Ru": 68.0, "upper Al2Lu": 2.0}, "change_in_the_resistance_on_every_other_k_point_percent": 5.0}, "LAK": {"specific_resistance_fOhm_m2": 2.66, "conductance_per_fOhm_m2": 0.2557, "perfect_crystal's_ballistic_conductance_per_fOhm_m2": {"lower Ru": 1.66, "upper Al2Lu": 0.527}, "percent_of_channels_reflected": {"lower Ru": 84.6, "upper Al2Lu": 51.5}, "percent_that_must_reflect_for_want_of_a_channel_at_the_same_wavevector_of_this_cell": {"lower Ru": 68.0, "upper Al2Lu": 0.0}, "change_in_the_resistance_on_every_other_k_point_percent": 5.2}}, "range_across_methods_as_percent_of_their_mean": 4.0, "what_it_adds_to_a_via_of_10_by_10_nm_in_r²SCAN_ohm": 26.5, "specific_resistance_if_the_join_scattered_every_electron_at_random_from_r²SCAN's_leads_fOhm_m2": 1.26}, "adhesion": {"lower Ru | upper Al2Lu": {"work_of_adhesion_J_m2": {"r²SCAN": 4.26, "PBEsol": 4.36, "RPBE": 3.6}, "work_functions_of_the_parted_faces_in_r²SCAN_eV": {"lower half": 4.94, "upper half": 3.42}}}, "other_low_forms": [{"r²SCAN_energy_over_the_given_form_J_m2": 0.006, "r²SCAN_specific_resistance_fOhm_m2": 2.39}], "with_copper_for_comparison": {"Cu(111) | Ru(0001)": {"specific_resistance_fOhm_m2": {"r²SCAN": 1.05, "PBEsol": 1.06, "LAK": 1.04}, "work_of_adhesion_J_m2": {"r²SCAN": 3.33, "PBEsol": 3.56, "RPBE": 2.57}}, "Cu(111) | Lu-terminated Al2Lu(111)": {"specific_resistance_fOhm_m2": {"r²SCAN": 1.36, "PBEsol": 1.32, "LAK": 1.39}, "work_of_adhesion_J_m2": {"r²SCAN": 2.79, "PBEsol": 2.88, "RPBE": 2.2}}}, "bonds_and_charges_in_r²SCAN": {"lower Ru | upper Al2Lu": {"spacing_of_the_two_first_layers_A": 0.94, "their_ranges_of_heights_A": [0.0, 0.0], "pairs_of_the_two_materials": {"Ru-Al": {"shortest_A": 2.55, "within_3.19_A": {"per_nm2": 11.8, "mean_A": 2.56}}, "Ru-Lu": {"shortest_A": 2.87, "within_3.48_A": {"per_nm2": 47.0, "mean_A": 3.03}}}, "atoms_at_the_interface": {"lower Ru": {"Ru": {"atoms": 3, "mean_hirshfeld_moment_muB": -0.01}}, "upper Al2Lu": {"Lu": {"atoms": 1, "mean_hirshfeld_moment_muB": 0.0}}}}, "the leads' deeper relaxed planes": {"lower Ru": {"Ru": {"atoms": 8, "mean_hirshfeld_moment_muB": 0.0}}, "upper Al2Lu": {"Lu": {"atoms": 3, "mean_hirshfeld_moment_muB": 0.01}, "Al": {"atoms": 4, "mean_hirshfeld_moment_muB": 0.0}}}}, "notes": ["In LAK: a crystal's potential in the slab strays from its bulk's by over 0.15 eV somewhere, so the slab may be too short."], "structure": {"about": "The relaxed slab. Its first 8 atoms and its next 6 are perfect crystal, which the lower and the upper lead continue.", "cell_A": [[5.4279, 0.0, 0.0], [-2.7139, 4.7007, 0.0], [0.0, 0.0, 34.0]], "atoms_A": [["Ru", 0.0, 0.0, 8.627], ["Ru", -1.357, 2.35, 8.627], ["Ru", 2.714, 0.0, 8.627], ["Ru", 1.357, 2.35, 8.627], ["Ru", -1.357, 3.917, 6.5], ["Ru", 0.0, 1.567, 6.5], ["Ru", 1.357, 3.917, 6.5], ["Ru", 2.714, 1.567, 6.5], ["Al", 0.001, 1.567, 23.63], ["Al", -1.356, 3.918, 23.63], ["Al", 2.715, 1.567, 23.63], ["Lu", 1.358, 3.918, 25.3], ["Al", -1.356, 2.351, 25.858], ["Lu", 1.358, 0.784, 26.416], ["Ru", -1.356, 3.912, 14.952], ["Ru", -0.001, 1.571, 14.948], ["Ru", 2.716, 1.57, 14.948], ["Ru", 2.69, 4.686, 12.857], ["Ru", -1.356, 2.351, 12.913], ["Ru", 0.024, 4.688, 12.857], ["Ru", 1.358, 2.379, 12.856], ["Ru", -1.357, 3.914, 10.75], ["Ru", -0.006, 1.571, 10.748], ["Ru", 1.357, 3.92, 10.758], ["Ru", 2.719, 1.572, 10.749], ["Lu", -1.354, 2.352, 17.458], ["Al", 1.36, 0.785, 16.966], ["Lu", 1.36, 3.92, 15.892], ["Al", 0.039, 4.683, 19.196], ["Al", 1.36, 2.392, 19.197], ["Al", 2.681, 4.682, 19.197], ["Lu", -1.355, 2.352, 20.812], ["Al", 1.36, 0.784, 21.387], ["Lu", 1.358, 3.916, 21.992]]}, "run_times": ["r²SCAN relaxation of a bulk crystal, in our DFT code (2 atoms): 7 s on 8 vCPUs (AMD EPYC).", "r²SCAN relaxation of a bulk crystal, in our DFT code (6 atoms): 5 s on 16 vCPUs (AMD EPYC).", "r²SCAN relaxation of the bulk crystals on their common plane lattice, in our DFT code (6 atoms): 31 s on 16 vCPUs (Intel Xeon).", "search for the stack's forms with the learned potentials PET-MAD-XS and PET-MAD, 2 runs (34 atoms): 264 to 334 s each on 16 vCPUs (AMD EPYC).", "r²SCAN relaxation of the stack, in our DFT code, 4 runs (34 atoms): 66 to 239 s each on 16 vCPUs (AMD EPYC, Intel Xeon).", "r²SCAN single point of a strained bulk crystal, in our DFT code (2 atoms): 20 s on 16 vCPUs (Intel Xeon).", "r²SCAN single point, in our DFT code, 4 runs (15 to 34 atoms): 360 to 2,391 s each on 16 vCPUs (AMD EPYC, Intel Xeon).", "r²SCAN relaxation of one of the parted halves, in our DFT code, 2 runs (15 to 20 atoms): 31 to 37 s each on 16 vCPUs (Intel Xeon).", "PBEsol relaxation of a bulk crystal, in our DFT code (2 atoms): 10 s on 8 vCPUs (AMD EPYC).", "PBEsol relaxation of a bulk crystal, in our DFT code (6 atoms): 9 s on 16 vCPUs (AMD EPYC).", "PBEsol single point, in our DFT code, 3 runs (15 to 34 atoms): 68 to 556 s each on 16 vCPUs (AMD EPYC, Intel Xeon).", "RPBE relaxation of a bulk crystal, in our DFT code (2 atoms): 7 s on 8 vCPUs (AMD EPYC).", "RPBE relaxation of a bulk crystal, in our DFT code (6 atoms): 12 s on 16 vCPUs (Intel Xeon).", "RPBE single point, in our DFT code, 3 runs (15 to 34 atoms): 51 to 341 s each on 16 vCPUs (AMD EPYC, Intel Xeon).", "PBEsol single point of a strained bulk crystal, in our DFT code (2 atoms): 24 s on 16 vCPUs (Intel Xeon).", "RPBE single point of a strained bulk crystal, in our DFT code (2 atoms): 9 s on 16 vCPUs (AMD EPYC).", "r²SCAN transmission in our DFT code, 2 runs (71 atoms): 980 to 1,541 s each on 16 vCPUs (Intel Xeon).", "PBEsol transmission in our DFT code (71 atoms): 1,525 s on 16 vCPUs (Intel Xeon).", "LAK transmission in our DFT code (71 atoms): 1,101 s on 16 vCPUs (Intel Xeon)."]}